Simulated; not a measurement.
{"formula": "AlPSe2S2", "space_group": "P1", "property": "band gap", "method": {"name": "HSE06, without phonons or spin–orbit coupling, but for the values that name the coupling", "program": "dft", "known_error": "In our tests on 150 semiconductors to which it gave 1 to 4 eV, HSE06 missed the measured gap by 0.3 eV on average, and was up to about 1 eV too narrow in ionic ones."}, "notes": ["HSE06's band edges were sought on its k-mesh, at points where the ground state's bands lie at or near their edges, and where its own levels pointed to a narrower gap. So a place that symmetry doesn't fix is usually taken from those bands, and is only rough.", "Coordinates of k are in the reciprocal axes of the conventional cell."], "structure": {"cell": {"a": 5.668, "b": 5.675, "c": 5.921, "alpha": 117.32, "beta": 117.57, "gamma": 90.34}, "sites": [["Al", "1a", 0, 0, 0], ["P", "1a", 0.2356, 0.759, 0.4996], ["Se", "1a", 0.3574, 0.4114, 0.2444], ["Se", "1a", 0.5937, 0.1232, 0.7558], ["S", "1a", 0.1418, 0.6549, 0.7442], ["S", "1a", 0.8985, 0.8562, 0.2539]], "relaxed_in": "r²SCAN+rVV10", "starting_structure": "a calculated one from the Open Quantum Materials Database"}, "values": {"band_gap_eV": 2.59, "gap_type": "indirect", "valence_top_at": "zone-boundary point k = (0.5, −0.5, 0)", "conduction_bottom_at": "zone-boundary point k = (0, 0, 0.5)", "least_direct_gap_eV": 3.07, "least_direct_gap_at": "near k = (0.04, 0.06, 0.45)", "band_gap_with_spin_orbit_eV": 2.59}, "ground_state": {"method": "r²SCAN+rVV10", "program": "dft", "energy_above_hull_meV_per_atom": 13, "band_gap_eV": 1.94, "magnetic_order": "none"}, "notes_on_the_results": {"notes": ["Spin–orbit coupling doesn't change the gap in r²SCAN on this structure, and so is taken not to change HSE06's."]}, "run_times": {"this_property": ["HSE06 single point with band energies (6 atoms, 4×4×4 k-mesh, bands at 3 k-points): 14 s on 16 vCPUs (AMD EPYC).", "r²SCAN single point, 2 runs (6 atoms): 9 s (4×4×4 k-mesh) and 25 s (294 k-points) on 4 vCPUs (AMD EPYC).", "r²SCAN single point with band energies (6 atoms, 4×4×4 k-mesh, bands at 246 k-points): 7 s on 16 vCPUs (AMD EPYC).", "r²SCAN single point with band energies, 2 runs (6 atoms, 4×4×4 k-mesh): 10 s (bands at 44 k-points) and 11 s (bands at 30 k-points) on 4 vCPUs (AMD EPYC).", "r²SCAN+SOC single point with band energies (6 atoms, 4×4×4 k-mesh, with a search for the band edges over many further k-points): 21 s on 16 vCPUs (AMD EPYC).", "Together these used 15 vCPU-minutes.", "Of these, the runs added for a study of the band edges with spin–orbit coupling (methods run: r²SCAN, r²SCAN+SOC) used 11 vCPU-minutes.", "A calculation may also rest on runs that weren't added for it."]}}